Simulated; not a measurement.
{"formula": "Tl3PO4", "space_group": "P6_3", "property": "spontaneous polarisation and its reversal", "method": {"name": "r²SCAN, by the Berry phase along a path from a relaxed non-polar structure, at 0 K", "program": "The DFT code, with our own scripts for that structure, the path, the branch and the barrier", "known_error": "No measurement tests this route's polarisation, but those of 22 ferroelectric phases were typically 28% from the measured ones in our tests."}, "notes": ["The reference was relaxed with its symmetry held, and is given with its own axes, origin and order of sites.", "The reference is the top of the path. Another route could be easier.", "Of three far references that were found, DFT was given only the two that a learned potential, PET-OMat, chose after relaxing each itself. No value here is the potential's.", "References were sought only in the crystal's primitive cell. An antipolar order that needs a larger cell wasn't tried, and could lie far lower, even below the crystal.", "The tests that give the known error had no compound of Tl.", "The values leave out spin–orbit coupling.", "The remaining notes are on the crystal's structure and ground state.", "The gap in r²SCAN is typically 20 to 30% too narrow, by our tests.", "With spin–orbit coupling a gap in r²SCAN is usually too narrow, so it needn't be nearer the real one than the gap without."], "caution": "Some of these results are doubtful; see the notes after them.", "values": {"spontaneous_polarisation_μC_per_cm2": null, "switching_barrier_upper_bound_meV_per_atom": 40.6, "polar_well_depth_upper_bound_meV_per_atom": 40.6, "ideal_switching_field_upper_bound_MV_per_cm": null, "polarisation_by_this_route_μC_per_cm2": 0, "reference_band_gap_eV": 3.24, "reference_energy_above_the_crystal_meV_per_atom": 40.6, "reference_structure": {"space_group": "P2_1/m", "cell": {"a": 7.703, "b": 5.628, "c": 7.774, "beta": 113.83}, "sites": [["Tl", "2e", 0.0988, 0.25, 0.2651], ["Tl", "2e", 0.287, 0.25, 0.8875], ["Tl", "2e", 0.6558, 0.25, 0.406], ["P", "2e", 0.7129, 0.25, 0.8642], ["O", "2e", 0.6704, 0.25, 0.043], ["O", "2e", 0.9285, 0.25, 0.9165], ["O", "4f", 0.3749, 0.5229, 0.2519]]}}, "structure": {"cell": {"a": 8.527, "c": 5.088}, "sites": [["Tl", "6c", 0.0904, 0.3594, 0], ["P", "2b", "1/3", "2/3", 0.4871], ["O", "2b", "1/3", "2/3", 0.1794], ["O", "6c", 0.1383, 0.5374, 0.5829]], "relaxed_in": "r²SCAN", "starting_structure": "a calculated one from the Materials Project"}, "ground_state": {"method": "r²SCAN", "program": "dft", "energy_above_hull_meV_per_atom": 0, "magnetic_order": "none"}, "notes_on_the_results": {"notes": ["Those differ slightly, which adds to the error of any difference between the runs, and can by itself fail a check.", "The polarisation is given as this route's and not as the crystal's, since another route gives a much larger one, and a strong field might favour that. On this route the covalently bonded groups keep their own atoms, while on that one they exchange atoms.", "The polarisation by this route is under 0.3 μC/cm², which the calculation doesn't resolve, and is given as 0. The polarisation by this route is the change from the reference, a non-polar structure halfway to the reversed crystal, on the one branch that the Berry phase follows over 10 points of a path from there to the crystal, which are interpolated and not relaxed. It is the charge that this route carries, and one that moves other atoms, or turns whole molecules, can give another size or the opposite sign.", "No switching field is given, since the polarisation is under 1 μC/cm².", "The path has a gap at every point that was calculated.", "Another reference, in space group P6_3/m, lies 271 meV per atom above the crystal. Its unrelaxed path's barrier is 271 meV per atom. By that route the polarisation would be 51.2 μC/cm² along −c, since other atoms end in other places, and so more or less charge is carried across the crystal.", "The search went on to far references, which take a large shear, or a shift of over 1.2 Å for some atom or 0.56 Å as a root mean square. Their paths' values are printed only for comparison, since a real crystal may well not switch by so long a route.", "A far one, in space group P6_3/mmc, lies 323 meV per atom above the crystal. Its unrelaxed path's barrier is 323 meV per atom, and it carries 51.2 μC/cm².", "References in which each separate covalent group keeps its own atoms were tried too."]}, "run_times": {"this_property": ["r²SCAN relaxation, 2 runs (16 atoms, 45 k-points): 16 s (8 steps) and 18 s (10 steps) on 4 vCPUs (AMD EPYC).", "r²SCAN relaxation, 6 runs (16 atoms): from 4 s (200 k-points, 2 steps) to 13 s (36 k-points, 18 steps) on 16 vCPUs, summing to 47 s.", "r²SCAN relaxation, 3 runs (16 atoms): from 44 s (36 k-points, 2 steps) to 2.9 min (120 k-points, 2 steps) on 4 vCPUs (Intel Xeon), summing to 4.5 min.", "r²SCAN single point with band energies, 4 runs (16 atoms, 36 k-points): from 11 s (bands at 17 k-points) to 36 s (bands at 93 k-points) on 4 vCPUs (Intel Xeon), summing to 1.7 min.", "r²SCAN single point with Berry-phase polarisation, 10 runs (16 atoms, 80 k-points): 79 s to 2.0 min each on 4 vCPUs (Intel Xeon), summing to 18 min.", "r²SCAN single point with band energies, 5 runs (16 atoms): from 5 s (54 k-points, bands at 42 k-points) to 8 s (54 k-points, bands at 60 k-points) on 16 vCPUs, summing to 29 s.", "r²SCAN single point with band energies (16 atoms, 45 k-points, bands at 23 k-points): 15 s on 4 vCPUs (Intel Xeon).", "r²SCAN single point with Berry-phase polarisation, 17 runs (16 atoms): from 9 s to 25 s (both of those: 54 k-points) on 4 vCPUs, summing to 4.2 min.", "The learned potential PET-OMat, screening of polarisation-switching paths (16 atoms, 3 paths): 17 s on 4 vCPUs (AMD EPYC).", "Together these used 2.3 vCPU-hours."]}}